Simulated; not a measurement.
{"formula": "Sc2VMoO6", "space_group": "R3", "property": "magnetic ground state among collinear orders", "method": {"name": "r²SCAN+U (U = 1 eV on V and 2.7 eV on Mo)", "program": "our DFT code", "known_error": "On oxides and halides with a U in our tests, it told rightly whether a magnet has a net moment or is an antiferromagnet in 158 of 184, missed measured ordered moments by 0.3 μB on average, and gave an order to 10 of 11 that really have none. Its competing phases and elements may have used one too. Put on one zero, their energies agreed within 0.13 meV per atom in nine of ten, but about one magnetic run in fifty ended in another state."}, "notes": ["The moments are spins alone, and a site's is that within a sphere whose radius is about 0.4 of its atom's shortest bond. That holds only a third to three quarters of a 4d or 5d ion's spin.", "In r²SCAN+U, our DFT code puts Mo₂O₃, of which our lists have no measured sample, 0.2 eV per Mo below a mixture of Mo and MoO₂, with the metal at its fitted energy. VASP, whose U acts on other orbitals, puts it 0.1 eV above. So the energy of a reaction in which trivalent Mo changes its valence is unsure by a few tenths of an eV per Mo, which can bear on the energy above the hull.", "The gap in r²SCAN+U may be too narrow, but a U on Mo or W can also open a gap in a crystal that is really a metal."], "caution": "Some of these results are doubtful; see the notes after them.", "values": {"magnetic_order": "antiferromagnetic", "kind_of_order_is_decided_in_this_method": true, "net_moment_μB_per_formula_unit": 0.0, "site_moments_μB": {"V": [1.54, -1.54], "Mo": [1.69, -1.69]}, "list_of_orders": [{"order": "the ground state's order (spins opposed in half of the Mo–V pairs at 3.86 Å and none of the V–V pairs at 5.28 Å)", "energy_meV_per_magnetic_atom": -20}, {"order": "spins opposed in half of the Mo–V pairs at 3.86 Å and 2/3 of the V–V pairs at 5.28 Å", "energy_meV_per_magnetic_atom": -10.5}, {"order": "spins opposed in 2/3 of the Mo–V pairs at 3.86 Å and 2/3 of the V–V pairs at 5.28 Å", "energy_meV_per_magnetic_atom": -3.8}, {"order": "Mo opposed to V (spins opposed in all of the Mo–V pairs at 3.86 Å and none of the V–V pairs at 5.28 Å)", "energy_meV_per_magnetic_atom": -2.2}, {"order": "parallel spins", "energy_meV_per_magnetic_atom": 0}]}, "structure": {"cell": {"a": 5.271, "c": 14.189}, "sites": [["Sc", "3a", 0, 0, 0], ["Sc", "3a", 0, 0, 0.499], ["V", "3a", 0, 0, 0.7058], ["Mo", "3a", 0, 0, 0.2056], ["O", "9b", -0.002, 0.7056, 0.6094], ["O", "9b", 0.033, 0.3512, 0.7732]], "relaxed_in": "r²SCAN+U (U = 1 eV on V and 2.7 eV on Mo)", "starting_structure": "a calculated one from the Alexandria database"}, "ground_state": {"method": "r²SCAN+U", "program": "our DFT code", "energy_above_hull_meV_per_atom": 32}, "notes_on_the_results": {"notes": ["By their coarse meshes of k-points, the list's energies can be several meV off.", "Spins are opposed in half of the Mo–V pairs at 3.85 Å and in none of the Mo–Mo pairs at 5.27 Å. The spins form (001) layers 2.4 Å apart, two up and two down.", "This is the lowest state found from nine collinear starts. The list's distances and energies, per V or Mo atom, are from rougher runs with fewer k-points, on the structure relaxed from parallel spins. With the two compared states relaxed and with the full k-points, this state lies 21 meV per V or Mo atom below parallel spins. The list leaves out further states, from −3.4 up.", "The electrons with a U may settle in several states, and this is the lowest that a search found in this cell."]}}